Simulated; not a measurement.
{"formula": "Ba2OF2", "space_group": "Ibam", "property": "elastic stiffness", "method": {"name": "r²SCAN, from the stresses under strains of about 1% with the atoms relaxed, at 0 K", "program": "dft", "known_error": "In our tests of r²SCAN on semiconductors and insulators without moments, the bulk modulus was typically 6% from the measured one (167 crystals), and the shear modulus 4%, mostly too high (57)."}, "notes": ["The constants are the independent ones, in Voigt's notation, with x along a and y in the plane of a and b.", "The first three moduli are a polycrystal's, as Hill's means of Reuss's and Voigt's bounds, and they give the sound speeds and the Debye temperature. The hydrostatic bulk modulus is a single crystal's, in the limit of zero pressure. The minimum conductivity is Cahill's estimate of what vibrations alone would carry in the same solid fully disordered, at high temperature, and isn't the crystal's.", "An elastically stable crystal can still have unstable vibrations.", "The remaining notes are on the crystal's structure and ground state.", "The gap in r²SCAN is typically 20 to 30% too narrow, by our tests."], "caution": "Some of these results are doubtful; see the notes after them.", "structure": {"cell": {"a": 6.622, "b": 10.896, "c": 6.546}, "sites": [["Ba", "8j", 0.1845, 0.1362, 0], ["O", "4a", 0, 0, 0.25], ["F", "8g", 0, 0.3003, 0.25]], "relaxed_in": "r²SCAN", "starting_structure": "a calculated one from the Alexandria database"}, "values": {"bulk_modulus_GPa": 36.8, "shear_modulus_GPa": 13.1, "young_modulus_GPa": 35.2, "poisson_ratio": 0.34, "elastically_stable": true, "elastic_constants_GPa": {"C11": 70.8, "C12": 32.6, "C13": 39.8, "C22": 30.9, "C23": 22.8, "C33": 101, "C44": 10.2, "C55": 22.5, "C66": 8.0}, "density_g_per_cm3": 4.62, "hydrostatic_bulk_modulus_GPa": 29.8, "bulk_modulus_bounds_GPa": [29.8, 43.7], "shear_modulus_bounds_GPa": [10.9, 15.3], "universal_anisotropy_index": 2.5, "bulk_over_shear_modulus": 2.8, "young_moduli_along_x_y_z_GPa": [33.5, 15.6, 77.4], "linear_compressibilities_along_x_y_z_per_TPa": [-3.11, 32.9, 3.7], "longitudinal_sound_speed_km_per_s": 3.43, "transverse_sound_speed_km_per_s": 1.68, "mean_sound_speed_km_per_s": 1.89, "debye_temperature_K": 196, "minimum_lattice_thermal_conductivity_W_per_m_K": 0.46}, "ground_state": {"method": "r²SCAN", "program": "dft", "energy_above_hull_meV_per_atom": 75, "magnetic_order": "none"}, "notes_on_the_results": {"notes": ["The crystal is so anisotropic that its polycrystal's moduli are only a rough guide."]}, "run_times": {"this_property": ["r²SCAN relaxation in a fixed cell for the elastic constants, 6 runs (10 atoms, 75 k-points): from 7 s to 11 s (both of those: 4 steps) on 16 vCPUs (AMD EPYC), summing to 55 s.", "r²SCAN relaxation in a fixed cell for the elastic constants (10 atoms, 75 k-points, 1 step): 10 s on 4 vCPUs (AMD EPYC).", "Together these used 15 vCPU-minutes."]}}